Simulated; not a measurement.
{"formula": "FeSc2S4", "space_group": "Fd-3m", "property": "dielectric response", "method": {"name": "r²SCAN+U (U = 2.5 eV on Fe) finite displacements for the vibrations and the Born charges, by forces and Berry phases, and PBEsol+U (U = 3.5 eV on Fe) perturbation theory for the electronic permittivity, at 0 K, in its magnetic order and averaged over that order's domains", "program": "dft", "known_error": "In our tests on magnetic insulators, nearly all with a U, PBEsol's electronic permittivity on its own structures was typically 17% above the measured one (17 crystals, whose mean errors ran from 5 to 40%), and in CrN, where it stood in as it does here, both permittivities were about 35% above those of one measured film."}, "notes": ["The indices and the reflectance, at normal incidence, hold well below the gap and above the vibrations, and the polarisability is by Clausius and Mossotti's relation.", "Tensors have x along a and y in the plane of a and b, and a Born tensor is that of the atom at its site's listed position, with a row for each direction of the field.", "The listed frequencies are harmonic, at Γ and transverse, with each degenerate set given once. Stability away from Γ wasn't calculated.", "The remaining notes are on the crystal's structure and ground state.", "r²SCAN can choose the wrong magnetic order, or give one to a crystal that really has none."], "caution": "Some of these results are doubtful; see the notes after them.", "structure": {"origin_choice": 2, "cell": {"a": 10.501}, "sites": [["Fe", "8a", 0.125, 0.125, 0.125], ["Sc", "16d", 0.5, 0.5, 0.5], ["S", "32e", 0.2544, 0.2544, 0.2544]], "relaxed_in": "r²SCAN", "starting_structure": "a measured one from the Crystallography Open Database"}, "values": {"static_permittivity": 17.2, "electronic_permittivity": 8.07, "ionic_permittivity": 9.12, "refractive_index": 2.84, "principal_refractive_indices": [2.84, 2.84, 2.84], "birefringence": 0.0, "reflectance_below_the_gap": 0.23, "electronic_polarisability_Å3_per_formula_unit": 24.7, "static_permittivity_tensor": [[17.2, 0, 0], [0, 17.2, 0], [0, 0, 17.2]], "electronic_permittivity_tensor": [[8.07, 0, 0], [0, 8.07, 0], [0, 0, 8.07]], "born_charges_e": [{"site": "Fe", "mean": 2.68}, {"site": "Sc", "mean": 3.82, "tensor": [[3.82, 0.45, 0.45], [0.45, 3.82, 0.45], [0.45, 0.45, 3.82]]}, {"site": "S", "mean": -2.58, "tensor": [[-2.58, -0.17, -0.17], [-0.17, -2.58, -0.17], [-0.17, -0.17, -2.58]]}], "infrared_active_frequencies_cm-1": [115, 232, 260, 337], "permittivity_that_each_adds": [0.74, 6.59, 0.51, 1.28], "other_optical_frequencies_cm-1": [97, 140, 152, 205, 211, 242, 264, 268, 289, 318, 359, 368], "highest_polar_longitudinal_frequency_cm-1": 388}, "measured": ["Measured: static permittivity 10 (polycrystal, oscillator fit to far-infrared reflectivity scaled to THz data)."], "ground_state": {"method": "r²SCAN", "program": "dft", "energy_above_hull_meV_per_atom": 29, "magnetic_order": "antiferromagnetic"}, "notes_on_the_results": {"notes": ["In r²SCAN the gap is under 0.3 eV, so the crystal was relaxed again in r²SCAN+U, with a U of 2.5 eV on Fe. These results are for that crystal, and the structure that is given is the one from which it began. The new cell is 1.7% larger, and its gap on the k-mesh is 1.48 eV.", "Perturbation theory here doesn't take r²SCAN with spin, so the electronic permittivity is PBEsol+U's, on the same structure. HSE06 gave no electronic permittivity. The response to a field didn't converge with the k-points of our usual mesh, and no finer one was run. So PBEsol stood in for HSE06, with a U of 3.5 eV on Fe. In our tests PBEsol+U's value was 8 to 34% above HSE06's in seven magnets, and 81% in one with a narrow gap, so it doesn't compare well with another crystal's in HSE06.", "Of the 9.12 that the ions add to the mean permittivity, 6.59 comes from the vibration at 232 cm⁻¹ (kinetic energy 57% Sc and 43% S), 1.28 from that at 337 cm⁻¹ (52% Sc and 48% S) and 0.74 from that at 115 cm⁻¹ (44% Fe, 31% S and 25% Sc). The polar vibrations' mean frequency, weighted by what each adds and taken over inverse squares, is 215 cm⁻¹.", "The lowest optical vibration's kinetic energy is 61% Sc and 39% S, and the highest one's 53% S and 47% Sc.", "With so narrow a gap the electronic permittivity can be far off.", "The structure's symmetry forbids piezoelectricity.", "For comparison, the crystal was relaxed again and calculated wholly in PBEsol, with a U of 3.5 eV on Fe. Against the new cell's, its volume there is 3.2% smaller. That gives a mean electronic permittivity of 8.33 and a static one of 17.9, with the lowest vibration at 88 cm⁻¹. That relaxation, and any run in PBEsol with phonons or Berry phases, count in this record's times, but not in its values.", "The remaining notes are on the crystal's structure and ground state.", "In its magnetic order, a distortion strains the crystal by up to 0.5% and shifts atoms by up to 0.02 Å, which is averaged out in the structure that is given.", "Calculated moments can open a gap as narrow as this crystal's in one that is really a metal, as r²SCAN's do in TaSe₂, though a real gap may also be wider."]}, "run_times": {"this_property": ["r²SCAN+U single point, 3 runs (28 atoms, spin-polarised): from 12 s to 24 s (both of those: 3×3×3 k-mesh) on 16 vCPUs (AMD EPYC), summing to 59 s.", "r²SCAN+U search for the lowest filling of the orbitals (28 atoms, 4 k-points, spin-polarised, light settings): 1.8 min on 4 vCPUs (AMD EPYC).", "r²SCAN+U relaxation (28 atoms, 3×3×3 k-mesh, spin-polarised, 5 steps): 22 s on 16 vCPUs (AMD EPYC).", "r²SCAN+U single point with band energies, 2 runs (28 atoms, 72 k-points, spin-polarised): 23 s (bands at 8 k-points) and 41 s (bands at 43 k-points) on 16 vCPUs (AMD EPYC).", "r²SCAN+U finite-difference Γ-point phonons with their ground state (28 atoms, 36 k-points, spin-polarised): 29 min on 16 vCPUs (AMD EPYC).", "r²SCAN+U single point with Berry-phase polarisation, 16 runs (28 atoms, 48 k-points, spin-polarised): 1.7 to 4.5 min each on 16 vCPUs (AMD EPYC), summing to 56 min.", "HSE06 single point, with its SCF unconverged (28 atoms, 8 k-points, spin-polarised): 92 s on 16 vCPUs (AMD EPYC).", "HSE06 single point (28 atoms, 8 k-points, spin-polarised): 7.0 min on 16 vCPUs (AMD EPYC).", "HSE06 DFPT permittivity and Born charges with their ground state (28 atoms, 8 k-points, spin-polarised): 44 min on 32 vCPUs (AMD EPYC).", "PBEsol+U single point, 2 runs (28 atoms, 3×3×3 k-mesh, spin-polarised): 55 to 64 s each on 4 vCPUs (AMD EPYC).", "PBEsol+U single point, 2 runs (28 atoms, 72 k-points, spin-polarised): 21 to 23 s each on 16 vCPUs (AMD EPYC).", "PBEsol+U search for the lowest filling of the orbitals (28 atoms, 4 k-points, spin-polarised, light settings): 2.2 min on 4 vCPUs (AMD EPYC).", "PBEsol+U single point with band energies, 4 runs (28 atoms, 72 k-points, spin-polarised): from 24 s (bands at 8 k-points) to 47 s (bands at 43 k-points) on 16 vCPUs (AMD EPYC), summing to 2.4 min.", "PBEsol+U DFPT permittivity and Born charges with their ground state, 2 runs (28 atoms, spin-polarised): 2.4 min (8 k-points) and 7.5 min (36 k-points, 144-point k-mesh for the field's response in a reduced basis) on 16 vCPUs (AMD EPYC).", "PBEsol+U relaxation (28 atoms, 3×3×3 k-mesh, spin-polarised, 6 steps): 20 s on 16 vCPUs (AMD EPYC).", "PBEsol+U DFPT Γ-point phonons, permittivity and Born charges with their ground state (28 atoms, 36 k-points, 384-point k-mesh for the field's response in a reduced basis, spin-polarised): 34 min on 32 vCPUs (AMD EPYC).", "Together these used 71 vCPU-hours."]}}